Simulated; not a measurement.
{"formula": "K3Sc3ZrS8", "space_group": "R-3m", "property": "band gap", "method": {"name": "HSE06, without phonons or spin–orbit coupling, but for the values that name the coupling", "program": "dft", "known_error": "In our tests on 150 semiconductors to which it gave 1 to 4 eV, HSE06 missed the measured gap by 0.3 eV on average, and was up to about 1 eV too narrow in ionic ones."}, "structure": {"cell": {"a": 7.545, "c": 22.212}, "sites": [["K", "9d", 0.5, 0, 0.5], ["Sc", "9e", 0.5, 0, 0], ["Zr", "3a", 0, 0, 0], ["S", "6c", 0, 0, 0.2697], ["S", "18h", 0.1657, 0.8343, 0.0637]], "relaxed_in": "r²SCAN", "starting_structure": "a calculated one from the Alexandria database"}, "values": {"band_gap_eV": 2.45, "gap_type": "direct", "valence_top_at": "Γ", "conduction_bottom_at": "Γ", "least_direct_gap_eV": 2.45, "band_gap_with_spin_orbit_eV": 2.41}, "ground_state": {"method": "r²SCAN", "program": "dft", "energy_above_hull_meV_per_atom": 1, "band_gap_eV": 1.84, "magnetic_order": "none"}, "notes_on_the_results": {"notes": ["The gap with spin–orbit coupling is HSE06's, less the 0.04 eV that the coupling takes from the gap in r²SCAN on this structure."]}, "run_times": {"this_property": ["HSE06 single point with band energies (15 atoms, 25 k-points, bands at 3 k-points): 18 s on 16 vCPUs (AMD EPYC).", "r²SCAN+SOC single point with band energies (15 atoms, 25 k-points, with a search for the band edges over many further k-points): 11 s on 16 vCPUs (Intel Xeon).", "Together these used 7.7 vCPU-minutes.", "Of these, the runs added for a study of the band edges with spin–orbit coupling (methods run: r²SCAN+SOC) used 2.9 vCPU-minutes.", "A calculation may also rest on runs that weren't added for it."]}}